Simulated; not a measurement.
{"formula": "ZnMnO3", "space_group": "Pnma", "property": "orbital make-up of the electronic states", "method": {"name": "r²SCAN+U (U = 1.7 eV on Mn), with Löwdin's projections of the states", "program": "our DFT code", "known_error": "In our tests on eleven compounds of Cr to Ni, VASP's U, which acts on other orbitals than our DFT code's, gave the d states 1 to 9 points more of the valence edge, in one made the lowest empty state another band's, and moved the d states' centre up by up to 0.4 eV and the anion's p down by up to 0.6 in the five where those were compared, while another choice of orbitals often changes a share by 10 to 60% of itself."}, "notes": ["Our DFT code projects the states on free atoms' orbitals, made orthogonal by Löwdin's method, and our own script averages over energy, so counts and shares are approximate.", "A shell's centre is the mean energy of the middle 80% of its filled states, over all its element's atoms, and its marks are the means around their 10% and 90% points. Its count includes its share of the bonds, so a formally empty shell has one too.", "What a shell has below the lowest energy that is counted, as in the 2s bands of N, O and F, is left out, so its count can be short.", "In our tests against measurement (in arXiv:1505.05245 and arXiv:2007.11150), r²SCAN put the d states of Zn and Cd 1.6 to 3.2 eV too high.", "Energies are from the valence-band top, and states are counted down to −12 eV, or −17 for Zn 3d. A shell may have gaps between its marks, so its centre is a mean and needn't be a level. Weight in a distant band can pull a mark far out, and the centre too.", "The U lowers the filled states of the shell that it acts on and raises the empty ones, so these figures depend on its size.", "The shares of the highest filled and the lowest empty state are means over any states that are degenerate with them. Those within 0.3 eV can differ, since a flatter band nearby can outweigh that state.", "The rest of the states lies in shells that aren't named, such as most elements' outer s, or in no orbital, as between the atoms. Most metals' empty p shells aren't projected on, so their neighbours' counts and shares take in part of that weight.", "The remaining notes are on the crystal's structure and ground state.", "In our tests on oxides, the gap in r²SCAN with a U missed measured ones by 0.5 eV on average, and was about as often too wide as too narrow.", "r²SCAN+U can choose the wrong magnetic order, or give one to a crystal that really has none."], "values": {"filled_shells": {"Zn 3d": {"electrons_per_atom": 9.9, "centre_eV": -4.4, "lower_mark_eV": -5.6, "upper_mark_eV": -2.4}, "Mn 3d": {"electrons_per_atom": 4.8, "centre_eV": -4.04, "lower_mark_eV": -6.2, "upper_mark_eV": -1.3}, "O 2p": {"electrons_per_atom": 5.1, "centre_eV": -2.96, "lower_mark_eV": -5.9, "upper_mark_eV": -0.4}}, "shares_within_0.3_eV_of_the_valence_band_top_percent": {"O 2p": 82, "Zn 3d": 8, "Mn 3d": 8, "the rest": 2}, "shares_within_0.3_eV_of_the_conduction_band_bottom_percent": {"Mn 3d": 61, "O 2p": 30, "Zn 3d": 1, "the rest": 9}, "shares_of_the_highest_filled_state_percent": {"O 2p": 82, "Mn 3d": 11, "Zn 3d": 5, "the rest": 2}, "shares_of_the_lowest_empty_state_percent": {"Mn 3d": 64, "O 2p": 26, "Zn 3d": 1, "the rest": 9}}, "structure": {"cell": {"a": 5.081, "b": 7.271, "c": 4.986}, "sites": [["Zn", "4c", 0.0453, 0.25, 0.4936], ["Mn", "4a", 0, 0, 0], ["O", "4c", 0.4402, 0.25, 0.6175], ["O", "8d", 0.1884, 0.562, 0.684]], "relaxed_in": "r²SCAN+U (U = 1.7 eV on Mn)", "starting_structure": "a calculated one from the Materials Project"}, "ground_state": {"method": "r²SCAN+U", "program": "our DFT code", "energy_above_hull_meV_per_atom": 95, "magnetic_order": "antiferromagnetic"}, "notes_on_the_results": {"notes": ["The remaining notes are on the crystal's structure and ground state.", "Another structure of this formula, one from the Materials Project in space group R-3, lies 88 meV per atom below the crystal."]}, "run_times": {"this_property": ["Our DFT code, r²SCAN+U single point with density of states (20 atoms, 100 k-points, 968-point k-mesh for the density of states, spin-polarised): 1.9 min on 16 vCPUs (Intel Xeon)."]}}